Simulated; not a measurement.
{"formula": "YbYCl6", "space_group": "C2", "property": "band gap", "method": {"name": "HSE06, without phonons or spin–orbit coupling", "program": "dft", "known_error": "We have no test on such magnets, and in our tests on 44 magnetic insulators of 3d metals HSE06 missed the measured gap by 0.7 eV on average."}, "notes": ["Whether the gap is direct is judged in the zone of the magnetic cell, which is twice as large as the crystal's primitive cell and folds its bands.", "Spin–orbit coupling, which is left out, splits a partly filled f shell, and may change this gap markedly.", "The remaining notes are on the crystal's structure and ground state.", "r²SCAN binds trivalent Yb too weakly, by about 0.6 eV for each Yb atom beyond its usual error, and divalent YbCl₂ by 0.4, in our tests against measurement. It also puts Yb's filled 4f levels too high, which narrows the gap of a compound of divalent Yb or closes it.", "r²SCAN+rVV10 can choose the wrong magnetic order, or give one to a crystal that really has none."], "caution": "The crystal's structure or ground state is in some doubt; see the notes after the results.", "values": {"band_gap_eV": 3.55, "gap_type": "direct", "least_direct_gap_eV": 3.55, "band_gap_with_spin_orbit_eV": null}, "structure": {"cell": {"a": 6.79, "b": 11.722, "c": 6.275, "beta": 110.99}, "sites": [["Yb", "2a", 0, 0, 0], ["Y", "2a", 0, 0.3326, 0], ["Cl", "4c", 0.2235, 0.1641, 0.2505], ["Cl", "4c", 0.2398, 0.991, 0.7572], ["Cl", "4c", 0.2458, 0.344, 0.7558]], "relaxed_in": "r²SCAN+rVV10", "starting_structure": "a guess, made by putting other elements into another crystal's structure, and relaxing or resizing it with learned potentials"}, "ground_state": {"method": "r²SCAN+rVV10", "program": "dft", "energy_above_hull_meV_per_atom": 15, "band_gap_eV": 0.8, "band_gap_with_spin_orbit_eV": 0.64, "magnetic_order": "antiferromagnetic", "kind_of_order_is_decided_in_this_method": false}, "notes_on_the_results": {"notes": ["HSE06 with spin–orbit coupling isn't set up here for magnets. The change that the coupling makes in r²SCAN+rVV10 would leave a gap of 3.39 eV, but what it does to this partly filled shell there needn't hold in HSE06.", "The remaining notes are on the crystal's structure and ground state.", "The magnetic order is undecided, since the lowest states are too close to rank with confidence.", "The gap depends on the order: in r²SCAN+rVV10 and on the same k-points, another state, with a net moment of 1.0 μB per formula unit, has a gap that is 0.10 eV narrower."]}, "run_times": {"this_property": ["HSE06 single point with band energies (16 atoms, 18 k-points, bands at 6 k-points, spin-polarised): 5.1 min on 16 vCPUs (AMD EPYC)."]}}